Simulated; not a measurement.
{"formula": "PbTiWO6", "space_group": "P-31c", "property": "spin–orbit splittings at the band edges", "method": {"name": "r²SCAN with spin–orbit coupling", "program": "dft", "known_error": "In our tests on 11 semiconductors with no atom heavier than tellurium, r²SCAN's split-off energies were typically 5% under the measured ones (in Carrier and Wei, arXiv:cond-mat/0403409), while its gaps are usually too narrow, and its spin splittings have had only one test against measurement (Sakano et al., arXiv:1205.3005)."}, "notes": ["The bands, and so the gap, were made self-consistent with spin–orbit coupling, with no atom moved.", "The crystal has an inversion, which with time reversal keeps every level twofold, so no band's spins are split.", "The remaining notes are on the crystal's structure and ground state.", "The gap in r²SCAN is typically 20 to 30% too narrow, by our tests.", "With spin–orbit coupling a gap in r²SCAN is usually too narrow, so it needn't be nearer the real one than the gap without."], "caution": "Some of these results are doubtful; see the notes after them.", "values": {"r²SCAN_gap_without_the_coupling_eV": 2.04, "r²SCAN_gap_with_the_coupling_eV": 1.9, "valence_top_at": "Γ", "conduction_bottom_at": "M", "valence_spin_splitting_meV": 0, "valence_spin_splitting_coefficient_α_eV_Å": 0, "conduction_spin_splitting_meV": 0, "conduction_spin_splitting_coefficient_α_eV_Å": 0}, "structure": {"cell": {"a": 5.179, "c": 10.664}, "sites": [["Pb", "2b", 0, 0, 0], ["Ti", "2c", "1/3", "2/3", 0.25], ["W", "2d", "2/3", "1/3", 0.25], ["O", "12i", 0.0055, 0.3887, 0.6486]], "relaxed_in": "r²SCAN", "starting_structure": "a calculated one from the Alexandria database"}, "ground_state": {"method": "r²SCAN", "program": "dft", "energy_above_hull_meV_per_atom": 32, "magnetic_order": "none"}, "notes_on_the_results": {"notes": ["Without the coupling, the conduction edge at M has three levels within 351 meV. With it, the second pair of levels there lies 307 meV higher than the first, and the third 459 meV higher. The closest fit to one threefold level has a split-off energy of 262 meV. That doesn't count as a value, since levels so far apart may be unrelated, and fit by chance.", "Without the coupling, the valence edge isn't a threefold level that lies clear of the other bands, so it gets no split-off energy."]}, "run_times": {"this_property": ["r²SCAN+SOC single point with band energies (18 atoms, 48 k-points, with a search for the band edges over many further k-points): 16 s on 16 vCPUs (Intel Xeon)."]}}